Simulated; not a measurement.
{"step": "CH3C(C)CH* → CH3C(C)C* + H*", "face": "Rh(111)", "about": "Part of a network of reactions for the thermal atomic layer deposition of Rh on itself. The slab was cut from the crystal at rev-vdW-DF2's lattice (a = 3.811 Å), and is 6.6 Å thick, with its lowest 50% of atoms held. In rev-vdW-DF2's tests of this slab with Cl, CO and an adatom, a finer k-mesh than the energies' moved an energy of adsorption by up to 0.01 eV (0.6%), a wider cell (where the site was the same) by 0.04 eV (2.1%), and more held layers by 0.06 eV (3.0%), where the percentages are of those energies' mean size. The clean slab has no moment in rev-vdW-DF2, but r²SCAN+rVV10 has a magnetic state that is 3 meV an atom lower, which isn't used.", "method": "Plane-wave PAW DFT in our DFT code. rev-vdW-DF2 made the structures and vibrations, from starts that learned potentials proposed, and r²SCAN+rVV10, optB88-vdW and RPBE are single points on those structures. optB88-vdW is close kin to rev-vdW-DF2, so their agreement shows little, and RPBE has no dispersion, so it binds large fragments too weakly. A star marks what is adsorbed. Each fragment is alone in its cell on a clean face, where a film that grows is crowded and rough. Energies are electronic, with no zero-point energy unless they say so. The slab is Rh64, with its lowest 32 atoms held, in a cell of 1.01 nm² by 25 Å, with a dipole correction. Its k-mesh is 2×2 shifted for structures and 3×3 shifted for energies, which are extrapolated from a Gaussian smearing of 0.2 eV. Each energy had a search for lower electronic states. rev-vdW-DF2's also tested for a magnet, and the other methods have spin only where it found one. Wavenumbers are with the slab held still, so by the reduced mass the stretch of a bond to one of its atoms is too low, by up to about half where that atom is much the lighter. Reactants and products are each at their lowest found, and apart, from runs that aren't among those timed here. Atoms count as bonded within 1.22 times the sum of their covalent radii plus 0.1 Å, and hollows of different stacking aren't told apart.", "search": "The learned potential PET-MAD began 18 scans and 40 guesses with the bonds half made, and refined the lowest, which it also tried at 24 other places. Another learned potential climbed from 32 copies of the lowest tops. DFT tried 2 of the lowest paths, and a lower one may exist. Moves between sites and conformers are taken to be faster than the step. One calculator jumped between all these structures, which is the likely cause of any warning on its trajectory's energy.", "known_errors": ["Against 15 barriers of small molecules on Ru, Rh, Ir and NiAl, derived from measurements (three are those of functionals that match molecular beams, one of them RPBE), the mean absolute error was 0.41 eV (46% of the mean size) in rev-vdW-DF2, 0.50 (55%) in r²SCAN+rVV10, 0.35 (39%) in optB88-vdW and 0.16 (18%) in RPBE. On average rev-vdW-DF2 put the 7 from the gas 0.56 eV (77%) too low, the 5 splittings on the surface 0.29 eV (31%) too low and the 3 recombinations 0.28 eV (22%) too high. In rev-vdW-DF2, 29 differences between them of over 0.2 eV (0.87 on average) were 58% off, and 86% had the right sign. So rev-vdW-DF2 missed our pass mark (0.2 eV and 25%, with differences under 50% off and 85% right in sign). RPBE met it. Trends between faces are barely tested. No measured case had a halogen, a precursor or a large ligand, or was on Mo or a silicide.", "A random 162 steps were searched again on PET-MAD alone, about three times as hard and from another seed. In rev-vdW-DF2 its top was over 0.1 eV lower (about 14% of a typical barrier) in 24, and that much higher in 11. Only 10 of the lower ones were converged saddles that lead to the products, and those were at most 0.5 eV lower.", "As a test of the program alone, VASP made r²SCAN+rVV10 single points on the same structures for 1099 steps of smaller fragments without spin. Its barriers differed from our DFT code's by a mean 0.004 eV (0.6% of their mean size), and by at most 0.03."], "outcome": "The top is a saddle that was converged on DFT's forces, with a negative curvature along its mode. DFT relaxations from its two sides gave the structures before and after it. Those could stop at 0.05 eV/Å, so either may be a shelf and no true minimum.", "top_above_the_reactants_eV": {"rev-vdW-DF2": 0.72, "r²SCAN+rVV10": 0.72, "optB88-vdW": 0.81, "RPBE": 0.8, "range": "0.09 eV, 12% of their mean size (0.09 eV without RPBE)"}, "reaction_energy_eV": {"rev-vdW-DF2": 0.2, "r²SCAN+rVV10": 0.15, "optB88-vdW": 0.28, "RPBE": 0.26, "range": "0.13 eV, 58% of their mean size (0.13 eV without RPBE)", "signs": "agree"}, "rates": {"about": "By transition-state theory, at kT/h over the highest in free energy of the top and the two sides, with no tunnelling, diffusion or count of equivalent paths. Where two fragments meet, a constant is per site, and is to be multiplied by both coverages. The adsorbate's atoms vibrate harmonically on a rigid slab, with imaginary modes and those under 50 cm⁻¹ raised to that, which understates the entropy of what is loosely bound.", "°C": [200, 300, 400], "forward": {"rev-vdW-DF2_zero_point_change_to_the_top_eV": -0.15, "rev-vdW-DF2_prefactor_over_the_top_at_300_°C_per_s": "6.2e+12", "log10_rate_constant_per_s": {"rev-vdW-DF2": [6.6, 7.7, 8.5], "r²SCAN+rVV10": [6.6, 7.8, 8.6], "optB88-vdW": [5.7, 7.0, 7.9], "RPBE": [5.8, 7.1, 8.0], "range": [0.9, 0.8, 0.7], "range_without_RPBE": [0.9, 0.8, 0.7]}}, "backward": {"rev-vdW-DF2_zero_point_change_to_the_top_eV": -0.02, "rev-vdW-DF2_prefactor_over_the_top_at_300_°C_per_s": "1.2e+13", "log10_rate_constant_per_s": {"rev-vdW-DF2": [7.6, 8.6, 9.3], "r²SCAN+rVV10": [7.1, 8.2, 9.0], "optB88-vdW": [7.6, 8.6, 9.3], "RPBE": [7.5, 8.5, 9.2], "range": [0.5, 0.4, 0.3], "range_without_RPBE": [0.5, 0.4, 0.3]}}}, "in_rev-vdW-DF2": {"apart": {"CH3C(C)CH*": "C to 3 Rh; C to 1 Rh; C to 2 Rh", "CH3C(C)C*": "C to 3 Rh (×2); C to 1 Rh", "H*": "H to 3 Rh"}, "along_the_path": {"before": {"eV_against_the_top_on_the_structures_mesh": -0.72, "parting_C3–H4_Å": 1.1, "bonded": "C to 3 Rh; C to 1 Rh; C to 2 Rh"}, "top": {"eV_against_the_top_on_the_structures_mesh": 0.0, "parting_C3–H4_Å": 1.63, "bonded": "C to 3 Rh (×2); C to 1 Rh; H to 1 Rh"}, "after": {"eV_against_the_top_on_the_structures_mesh": -0.59, "parting_C3–H4_Å": 3.34, "bonded": "C to 3 Rh (×2); C to 1 Rh; H to 3 Rh"}}, "at_the_top": {"bonds_to_the_slab_Å": {"C1–Rh(s)": [1.95, 2.04, 2.05], "C2–Rh(s)": [2.15], "C3–Rh(s)": [1.96, 2.06, 2.07], "H4–Rh(s)": [1.63]}, "own_bonds_Å": {"C1–C2": 1.46, "C2–C3": 1.46, "C2–C5": 1.5, "C5–H6": 1.1, "C5–H7": 1.1, "C5–H8": 1.1}, "bader_charge_e": -0.52, "bader_charges_e": {"C1": -0.34, "C2": -0.02, "C3": -0.3, "H4": -0.0, "C5": 0.04, "H6": 0.03, "H7": 0.03, "H8": 0.04}, "work_function_eV": {"clean": 5.43, "with_it": 4.88}, "d_band_centre_of_the_bonded_atoms_when_clean_eV": -1.77, "largest_move_of_a_slab_atom_Å": 0.24, "wavenumbers_cm-1": "823i 120 152 177 327 335 405 426 447 531 603 632 855 940 999 1140 1266 1347 1416 1419 1807 2934 2997 3025", "structure_Å": "C1 0.00 0.00 1.28; C2 1.19 -0.42 2.03; C3 2.38 0.01 1.32; H4 3.72 -0.76 1.86; C5 1.16 -1.32 3.22; H6 2.04 -1.98 3.24; H7 1.16 -0.71 4.14; H8 0.25 -1.94 3.22; Rh(s) -1.48 -0.87 0.19; Rh(s) 1.21 -0.99 -0.05; Rh(s) -0.15 1.53 0.08; Rh(s) 3.89 -0.87 0.24; Rh(s) 2.54 1.53 0.08"}}, "run_times": ["a search for a fragment's poses with the learned potential PET-MAD (72 atoms): 533 s on 16 vCPUs (AMD EPYC).", "a search for a step's saddles with the learned potential PET-MAD (72 atoms): 962 s on 16 vCPUs (AMD EPYC).", "rev-vdW-DF2 search for a saddle and its ends in our DFT code, with the learned potential PET-MAD choosing the steps (72 atoms): 860 s on 16 vCPUs (AMD EPYC).", "rev-vdW-DF2 relaxation of a slab in our DFT code (64 atoms): 27 s on 16 vCPUs (AMD EPYC).", "rev-vdW-DF2 single point on a slab in our DFT code, with a search for lower electronic states, 3 runs (64 to 72 atoms): 18 to 424 s each on 16 vCPUs (AMD EPYC).", "r²SCAN+rVV10 single point on a slab in our DFT code, with a search for lower electronic states, 2 runs (64 to 72 atoms): 101 to 243 s each on 16 vCPUs (AMD EPYC).", "optB88-vdW single point on a slab in our DFT code, with a search for lower electronic states, 2 runs (64 to 72 atoms): 40 to 84 s each on 16 vCPUs (AMD EPYC).", "RPBE single point on a slab in our DFT code, with a search for lower electronic states, 2 runs (64 to 72 atoms): 29 to 54 s each on 16 vCPUs (AMD EPYC).", "searches for saddles and their ends with a learned potential, and not DFT (72 atoms): 22 s on one shared H100.", "rev-vdW-DF2 force constants of an adsorbate by finite differences in our DFT code, 2 runs (72 atoms): 435 to 479 s each on 16 vCPUs (AMD EPYC)."]}